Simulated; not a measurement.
{"formula": "Zr2Co5ZnB2", "space_group": "P4/mbm", "property": "plasma frequency and Fermi velocity", "method": {"name": "r²SCAN", "program": "The DFT code and BoltzTraP2 26.3.1", "known_error": "In our tests on 28 metals, its plasma frequencies missed the measured ones by 13% in the median and were mostly too high, most of all in the magnets Fe and FeSn, at 1.7 and 2.6 times the measured."}, "notes": ["BoltzTraP2 interpolated the bands from 175 irreducible k-points. The sums over the Fermi surface are at 300 K, without spin–orbit coupling. The plasma frequency is Drude's, unscreened. All electrons are taken to have one mean free path λ, which isn't calculated. Correlations that make electrons heavier are left out.", "These are the figures of the magnetic order that is given, and can change much with that order.", "The remaining notes are on the crystal's structure and ground state.", "r²SCAN puts the magnetic metals Cr, Fe and Co too low in energy beside many of their compounds, so one that has been made can seem unstable, most of all where that element is among its competing phases.", "r²SCAN can give a metal moments that are too large, or that the real one lacks, and can choose the wrong order."], "caution": "Some of these results are doubtful; see the notes after them.", "values": {"plasma_frequency_eV": 2.38, "rms_fermi_velocity_1e5_m_per_s": 3.28, "resistivity_times_mean_free_path_1e-16_ohm_m2": 32.3, "lowest_plasma_frequency_eV": 1.09, "highest_plasma_frequency_eV": 3.82, "resistivity_times_mean_free_path_along_best_axis_1e-16_ohm_m2": 13.5, "resistivity_times_mean_free_path_along_worst_axis_1e-16_ohm_m2": 105}, "structure": {"cell": {"a": 8.703, "c": 3.035}, "sites": [["Zr", "4g", 0.1773, 0.6773, 0], ["Co", "2c", 0, 0.5, 0.5], ["Co", "8j", 0.0683, 0.2248, 0.5], ["Zn", "2a", 0, 0, 0], ["B", "4g", 0.3818, 0.8818, 0]], "relaxed_in": "r²SCAN", "starting_structure": "a calculated one from the Alexandria database"}, "ground_state": {"method": "r²SCAN", "program": "dft", "energy_above_hull_meV_per_atom": 31, "magnetic_order": "antiferromagnetic"}, "notes_on_the_results": {"notes": ["The plasma frequency is 1.09 eV in the ab plane and 3.82 along c, with a root mean square of 2.38. On their own k-mesh, these sums have 0.23 states per eV and atom at the Fermi level.", "The resistivity times λ is 105 × 10⁻¹⁶ Ω m² in the ab plane and 13.5 along c, with a harmonic mean of 32.3.", "Its free electrons move almost only along one direction. Such a metal often opens a gap by a Peierls distortion, which needs a larger cell or less symmetry than the relaxation allows."]}, "run_times": {"this_property": ["r²SCAN single point with band energies, 3 runs (20 atoms, 352 k-points, spin-polarised): from 47 s (bands at 175 k-points) to 79 s (bands at 320 k-points) on 16 vCPUs (AMD EPYC), summing to 2.9 min.", "BoltzTraP2, band interpolation and Boltzmann transport, 2 runs (20 atoms, 20 bands): 4 s (80 irreducible k-points) and 4 s (175 irreducible k-points) on 4 vCPUs (Intel Xeon).", "Together these used 47 vCPU-minutes."]}}